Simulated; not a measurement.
{"title": "Selective deposition: binding and first reactions of Hf(NEtMe)₄ [tetrakis(ethylmethylamido)hafnium] on AlN(0001), with NH₂ on three in four of the top Al atoms and NH₃ on the rest", "notation": "A star marks what is bound to the surface. NEtMe is ethylmethylamido.", "series": [{"series": "Selective deposition: Hf(NEtMe)₄ [tetrakis(ethylmethylamido)hafnium] on each surface", "what_changes": "the surface"}, {"series": "Selective deposition: each precursor on AlN(0001), with NH₂ on three in four of the top Al atoms and NH₃ on the rest", "what_changes": "the precursor"}], "method": {"slab": "The slab was cut from the bulk crystal, with 4 bilayers, and H on three in four of the back's N atoms, which fills its bands. The lowest 2 bilayers and those H are held. The best arrangements from annealing with the learned potential PET-MAD-S were at most 0.01 eV lower in DFT. For this record DFT relaxed all but the 57 held atoms of the slab's 144 (Al₄₈N₆₀H₃₆), in a periodic cell of 10.75 by 10.75 Å at 120° (1.00 nm²) that is 35 Å high.", "dft": "Plane-wave PAW DFT, with a cutoff of 510 eV (around which the plane waves fade out), the Γ point alone, Gaussian smearing of 0.01 eV and a dipole correction. Each gas is one molecule in a box, at the same cutoff. Structures were converged on r²SCAN+rVV10's own forces, to 0.03 eV/Å unless a doubt says otherwise, by our optimiser, in which a learned potential only chooses the next point. Each energy is then a single point with a search for lower electronic states, magnetic ones included. The values in HSE06-D3(BJ), optB88-vdW, rev-vdW-DF2 and ωB97M-V are such single points on r²SCAN+rVV10's structures, and not those methods' own minima or saddles.", "search_for_poses": "Poses of the whole molecule were proposed by the learned potential PET-MAD-S 1.6.0 and another learned potential, from 240 starts and by brief heating. DFT relaxed 7 of the lowest. The bound state is the lowest that stayed whole, of those and of the reactions' own starts, and a lower one may exist.", "search_for_reactions": "The sorts of reaction were chosen by rule, from the molecule's groups and the face's sites. Each was searched with the potential PET-MAD (PET-MAD-S 1.6, learned from r²SCAN without spin), with D3(BJ) added, from many docked starts at a few sites of each kind and from the lowest poses, by climbing from half-made bonds and by driving them. A second search with a learned potential proposed further paths. DFT followed the likeliest paths of the likeliest sorts, going by their tops and by how firmly their products are held. A product is its own path's, and a lower one may lie at another site. A saddle has a negative curvature in DFT, and was followed down on both sides. No barrier was searched for between the gas, the bound state and a path's own start. A lower path, or another reaction altogether, may exist.", "warnings": "The optimiser's points go through the program's interface for dynamics, which can warn of a trajectory's energy whenever the search jumps to an unrelated structure. A real change of electronic state at a given structure shows against its single point, and is then listed as a doubt.", "states": "All of these are r²SCAN+rVV10's, unless a key names another method. An atom's number is its place in the cell, and a bonded neighbour is any atom within about 1.3 times the sum of the covalent radii, which at a saddle can be a mere contact. Energies count from the surface before the step, with any arriving gas far away. An imaginary wavenumber is from DFT's curvature along a direction that the optimiser's model gave, so its size is a lower limit. A slab's gap and edges are those of the whole thin slab at its k-points, surface states and underside included, so they aren't the material's own. Where a molecule has no bound empty level, its LUMO is a state of its box. The dipole is the whole cell's, and is positive where its positive end is on top. Lists of vibrations hold the other atoms still, and so can give a smaller imaginary one. Positions are those of the molecule and the atoms that hold it, with the vacuum along +z."}, "known_errors": ["This method's transition states missed our check against measurements: r²SCAN+rVV10 put 18 of 19, mostly of small molecules on silicon and metals, lower against the gas than experiments do, and was off by 0.38 eV on average (76% of their mean size, or 3.7 decades in a rate at 250 °C), and rev-vdW-DF2 by 0.30 eV (59%). A second check judged r²SCAN+rVV10's mean errors by pass marks that we fixed beforehand. Its measurements are mostly of small molecules, and its desorptions mostly of weakly bound ones, near 200 K. The 55 free-energy barriers to desorption from metals were 22% off, mostly too high, which passes, but is no better than guessing one value for all (rev-vdW-DF2 was 30% off, mostly too low, and misses). Without Au and Ag r²SCAN+rVV10's error is 32%, which would miss. The 31 on bare oxides and graphite were 18% off, which passes (rev-vdW-DF2 was 29% off, and misses). The 20 prefactors of desorption were 1.5 decades off, mostly too high, which only just passes, but is no better than guessing one value for all. The 16 free-energy barriers to a first reaction on metals were 26% off, mostly too low, which misses (rev-vdW-DF2 was 26% off, mostly too low, and misses). The 14 free-energy barriers to a layer's decomposition on metals were 51% off, mostly too high, which misses, and is no better than guessing one value for all (rev-vdW-DF2 was 50% off, and misses). The worst was four times too high, in a perfect layer that left its fragments no free site, and 3 more layers gave no value. The 10 chances that a precursor reacts at a collision were 4.2 decades off, too high in 8, which misses, and is no better than guessing one value for all (rev-vdW-DF2 was 4.0 decades off, too high in 8, and misses). About half of those references are our estimates from the dose that saturates a face, whereas the calculation is for its best site. The 12 chances that H₂ or CH₄ reacts at a collision with a metal were 1.6 decades off, too high in 12, which passes (rev-vdW-DF2 was 1.0 decades off, too high in 10, and passes). The 43 full layers' densities were 27% off, which misses. On metals the outcome was right for 42 of 43 molecules that react on heating, and 18 of 27 that leave whole, which misses. Another 5 of its slowest cases hadn't ended. No rate was checked for a precursor of Mo, Ru or Hf, on a native oxide, or for any precursor on a layer.", "In r²SCAN+rVV10, 39 bound states moved by 0.02 eV on average (1% of the binding), and by 0.2 eV at most. The tops of 34 fastest reactions moved by 0.11 eV (11% of the barrier): four were lower by 0.1 to 0.5 eV, and three were higher, the worst by 0.8 and 1.2 eV. Once a slower reaction's top fell by 0.5 eV, which made it the fastest. Both searches share their potentials and their rules for sites, so they can miss the same path.", "Outside the rates, energies are electronic ones, extrapolated to no smearing, with no zero-point, thermal or entropy terms and no spin–orbit coupling. They hold for this slab and coverage, and the slab's size wasn't varied for this case.", "The face is one ideal slab, without steps, defects or impurities other than any that its description names, and it carries one such molecule in each cell.", "These are calculated steps on ideal slabs, and no forecast of whether or where a film grows, even where the methods agree. A rule that we built on such steps called 22 of 50 published cases of selective deposition rightly (44%), where always saying “no selectivity” gets 25."], "doubts": ["Some of these results are doubtful; see the notes after them."], "binding": {"value": {"quantity": "adsorption energy, which is negative where it binds. With its sign turned it's the barrier to desorption, if none lies in the way of adsorption", "eV": {"r²SCAN+rVV10": -0.99, "HSE06-D3(BJ)": -1.04, "optB88-vdW": -1.31, "rev-vdW-DF2": -0.88, "ωB97M-V": -1.13}, "agreement": "The slab's 5 methods with dispersion agree on the sign, and span 0.43 eV, or 43% of r²SCAN+rVV10's value."}, "relaxed_poses_above_the_lowest_in_r²SCAN+rVV10_eV": "0.00, 0.03, 0.04, 0.04, 0.06, 0.09, 0.19. These are the relaxations' own energies, before any search for a lower magnetic state.", "held_by": "no bond or hydrogen bond, going by distances", "shortest_distances_Å": {"its H to the face's H": 2.17}, "states": {"the surface alone": {"bonded_neighbours_Å": {"H127": "N126 1.01", "H132": "N129 1.03"}, "bader_charges_e": {"H127": 0.34, "H132": 0.45}, "gap_eV": {"r²SCAN+rVV10": 2.89, "HSE06-D3(BJ)": 3.47}, "band_edges_from_the_vacuum_eV": {"r²SCAN+rVV10": {"highest_filled": -5.23, "lowest_empty": -2.34}, "HSE06-D3(BJ)": {"highest_filled": -5.87, "lowest_empty": -2.4}}, "dipole_e_Å": -0.85}, "the free molecule": {"bonded_neighbours_Å": {"Hf145": "N160 2.03, N148 2.04, N184 2.05, N172 2.05", "H167": "C161 1.10", "H192": "C185 1.10"}, "bader_charges_e": {"Hf145": 2.41, "H167": -0.02, "H192": -0.03}, "homo_lumo_gap_eV": {"r²SCAN+rVV10": 4.32, "HSE06-D3(BJ)": 4.78}}, "the bound molecule": {"bonded_neighbours_Å": {"H127": "N126 1.01", "H132": "N129 1.04", "Hf145": "N172 2.04, N148 2.04, N160 2.04, N184 2.06, C159 2.84", "H167": "C161 1.10", "H192": "C185 1.10"}, "bader_charges_e": {"H127": 0.35, "H132": 0.46, "Hf145": 2.39, "H167": 0.0, "H192": -0.03, "sum over the atoms from the gas": -0.02}, "gap_eV": {"r²SCAN+rVV10": 2.11, "HSE06-D3(BJ)": 2.62}, "dipole_e_Å": -0.93}}, "vibrations": {"method": "r²SCAN+rVV10, harmonic, with imaginary wavenumbers written as negative", "moving_atoms": "C12H32HfN4", "zero_point_energy_less_the_reactants_eV": 0.03, "wavenumbers_per_cm": [3098, 3096, 3093, 3092, 3087, 3085, 3085, 3080, 3077, 3062, 3051, 3047, 3029, 3017, 3014, 3012, 3010, 2997, 2984, 2977, 2972, 2959, 2934, 2927, 2926, 2925, 2924, 2917, 2913, 2900, 2897, 2887, 1512, 1505, 1504, 1501, 1499, 1498, 1495, 1494, 1489, 1484, 1483, 1480, 1478, 1476, 1472, 1470, 1469, 1467, 1462, 1457, 1443, 1438, 1436, 1430, 1394, 1389, 1384, 1381, 1381, 1371, 1370, 1364, 1341, 1335, 1332, 1289, 1234, 1233, 1231, 1227, 1176, 1173, 1168, 1159, 1139, 1136, 1128, 1125, 1109, 1099, 1098, 1093, 1081, 1071, 1069, 1066, 1043, 1005, 994, 991, 892, 886, 884, 865, 811, 804, 795, 791, 571, 568, 562, 523, 429, 419, 409, 398, 323, 317, 304, 300, 293, 285, 266, 261, 257, 239, 235, 227, 218, 207, 198, 179, 171, 162, 155, 148, 135, 131, 126, 115, 107, 105, 96, 92, 85, 78, 67, 56, 43, 38, 29, 21, 17, 11, 10]}, "positions_Å": "N126 4.51 4.51 16.93; H127 3.67 4.17 17.38; N129 4.54 7.84 16.91; H132 4.58 8.84 17.19; Hf145 3.39 6.55 21.14; C146 -0.38 8.26 20.85; C147 0.54 7.30 20.09; N148 1.37 6.44 20.92; C149 0.60 5.48 21.69; H150 -1.12 7.72 21.44; H151 0.20 8.90 21.52; H152 -0.92 8.90 20.14; H153 1.19 7.88 19.43; H154 -0.09 6.67 19.43; H155 1.26 4.77 22.20; H156 -0.04 5.94 22.45; H157 -0.06 4.88 21.03; C158 2.68 10.41 20.34; C159 3.33 9.38 21.25; N160 4.13 8.36 20.58; C161 5.34 8.91 20.00; H162 2.01 9.94 19.62; H163 3.43 10.98 19.79; H164 2.09 11.13 20.93; H165 3.95 9.91 22.00; H166 2.54 8.88 21.83; H167 5.13 9.65 19.21; H168 5.94 8.12 19.55; H169 5.96 9.41 20.76; C170 3.01 7.82 24.95; C171 4.16 7.39 24.05; N172 3.80 6.32 23.12; C173 3.68 5.03 23.77; H174 2.66 7.00 25.58; H175 2.16 8.17 24.36; H176 3.32 8.64 25.61; H177 4.50 8.25 23.47; H178 5.01 7.07 24.67; H179 3.54 4.24 23.02; H180 2.82 4.97 24.46; H181 4.58 4.78 24.34; C182 6.43 5.46 20.58; C183 5.45 4.32 20.46; N184 4.07 4.77 20.33; C185 3.20 3.65 20.10; H186 7.45 5.09 20.74; H187 6.19 6.12 21.43; H188 6.44 6.06 19.66; H189 5.55 3.65 21.34; H190 5.72 3.70 19.59; H191 3.17 2.95 20.95; H192 3.53 3.05 19.23; H193 2.17 3.98 19.90"}, "reactions": [{"sort": "exchange of its NEtMe with the face's N–H", "equation": "N–H* + Hf(NEtMe)₄ → N–Hf(NEtMe)₃* + HNEtMe", "reacting_bonds": {"where_the_path's_search_began": "at an NH₂ bonded to one Al, with the proton of a neighbour, an NH₃ bonded to one Al", "bonds_to_form": ["H123–N148", "Hf145–N133"], "bonds_to_break": ["N122–H123"], "bonds_free_to_break_or_stay": ["Hf145–N148"]}, "outcome": "One saddle was found on the path. The product has a lower form, which a learned potential found and DFT relaxed, and the way to it wasn't calculated.", "doubts": ["Some of these results are doubtful; see the notes after them."], "values": [{"quantity": "barrier, from the bound molecule to the highest saddle", "eV": {"r²SCAN+rVV10": 0.96, "HSE06-D3(BJ)": 1.04, "optB88-vdW": 1.07, "rev-vdW-DF2": 1.07, "ωB97M-V": 1.02}, "agreement": "The slab's 5 methods with dispersion span 0.11 eV, or 11% of r²SCAN+rVV10's value."}, {"quantity": "energy of the highest saddle, from the reactants apart", "eV": {"r²SCAN+rVV10": -0.04, "HSE06-D3(BJ)": 0.0, "optB88-vdW": -0.24, "rev-vdW-DF2": 0.18, "ωB97M-V": -0.11}, "agreement": "The slab's 5 methods with dispersion disagree on the sign, and span 0.42 eV, about a value near zero."}, {"quantity": "reaction energy with all the products on the surface, from the reactants apart", "eV": {"r²SCAN+rVV10": -0.18, "HSE06-D3(BJ)": -0.15, "optB88-vdW": -0.39, "rev-vdW-DF2": 0.05, "ωB97M-V": -0.36}, "agreement": "The slab's 5 methods with dispersion disagree on the sign, and span 0.44 eV, or 244% of r²SCAN+rVV10's value."}, {"quantity": "reaction energy with the by-product in the gas, from the reactants apart", "eV": {"r²SCAN+rVV10": 0.27, "HSE06-D3(BJ)": 0.18, "optB88-vdW": 0.1, "rev-vdW-DF2": 0.38, "ωB97M-V": 0.12}, "agreement": "The slab's 5 methods with dispersion agree on the sign, and span 0.28 eV, or 104% of r²SCAN+rVV10's value."}, {"quantity": "the same, with the product in its settled form", "eV": {"r²SCAN+rVV10": -1.39, "HSE06-D3(BJ)": -1.51, "optB88-vdW": -1.39, "rev-vdW-DF2": -1.06, "ωB97M-V": -1.7}, "agreement": "The slab's 5 methods with dispersion agree on the sign, and span 0.64 eV, or 46% of r²SCAN+rVV10's value."}, {"quantity": "desorption energy of the by-product, which includes the surface's relaxation afterwards, with no barrier searched for", "eV": {"r²SCAN+rVV10": 0.44, "HSE06-D3(BJ)": 0.33, "optB88-vdW": 0.49, "rev-vdW-DF2": 0.33, "ωB97M-V": 0.48}, "agreement": "The slab's 5 methods with dispersion agree on the sign, and span 0.16 eV, or 36% of r²SCAN+rVV10's value."}], "states": [{"state": "the path's start", "is": "a minimum", "energy_eV": -0.88, "lengths_Å": {"H123–N148": 3.76, "Hf145–N133": 3.96, "N122–H123": 1.02, "Hf145–N148": 2.04}, "bonded_neighbours_Å": {"N122": "H123 1.02, H124 1.04, H125 1.04, Al90 1.94", "H123": "N122 1.02", "N133": "H135 1.01, H134 1.02, Al93 1.86", "Hf145": "N184 2.04, N160 2.04, N148 2.04, N172 2.05", "N148": "C149 1.45, C147 1.45, Hf145 2.04"}, "bader_charges_e": {"N122": -1.42, "H123": 0.43, "N133": -1.54, "Hf145": 2.4, "N148": -1.27, "sum over the atoms from the gas": -0.01}, "gap_eV": {"r²SCAN+rVV10": 1.96, "HSE06-D3(BJ)": 2.47}, "dipole_e_Å": -0.99}, {"state": "the saddle", "is": "a saddle", "energy_eV": -0.04, "lengths_Å": {"H123–N148": 1.29, "Hf145–N133": 2.89, "N122–H123": 1.32, "Hf145–N148": 2.21}, "angles_deg": {"N122–H123–N148": 159, "Hf145–N148–H123": 113, "N148–Hf145–N133": 89}, "imaginary_wavenumber_per_cm": 991, "bonded_neighbours_Å": {"N122": "H125 1.03, H124 1.03, H123 1.32, Al90 1.90", "H123": "N148 1.29, N122 1.32", "N133": "H135 1.02, H134 1.03, Al93 1.94", "Hf145": "N172 2.03, N184 2.05, N160 2.06, N148 2.21, C173 2.79, C149 2.85", "N148": "H123 1.29, C149 1.48, C147 1.48, Hf145 2.21"}, "bader_charges_e": {"N122": -1.5, "H123": 0.49, "N133": -1.58, "Hf145": 2.41, "N148": -1.2}, "gap_eV": {"r²SCAN+rVV10": 2.35, "HSE06-D3(BJ)": 2.85}, "dipole_e_Å": -0.71}, {"state": "the path's end", "is": "a minimum", "energy_eV": -0.18, "lengths_Å": {"H123–N148": 1.07, "Hf145–N133": 2.76, "N122–H123": 1.72, "Hf145–N148": 2.27}, "bonded_neighbours_Å": {"N122": "H125 1.02, H124 1.03, Al90 1.86", "H123": "N148 1.07", "N133": "H135 1.02, H134 1.04, Al93 1.98, Hf145 2.76", "Hf145": "N172 2.03, N184 2.03, N160 2.07, N148 2.27, N133 2.76, C173 2.77", "N148": "H123 1.07, C149 1.48, C147 1.48, Hf145 2.27"}, "bader_charges_e": {"N122": -1.53, "H123": 0.47, "N133": -1.59, "Hf145": 2.41, "N148": -1.19}, "gap_eV": {"r²SCAN+rVV10": 2.59, "HSE06-D3(BJ)": 3.1}, "dipole_e_Å": -0.54}, {"state": "the surface after the step", "is": "a minimum", "lengths_Å": {"Hf145–N133": 2.25}, "bonded_neighbours_Å": {"N122": "H125 1.01, H124 1.02, Al90 1.83", "N133": "H135 1.04, H134 1.06, Al93 2.00, Hf145 2.25", "Hf145": "N160 2.01, N184 2.01, N172 2.02, N133 2.25"}, "bader_charges_e": {"N122": -1.54, "N133": -1.63, "Hf145": 2.38}, "gap_eV": {"r²SCAN+rVV10": 2.34, "HSE06-D3(BJ)": 2.91}, "band_edges_from_the_vacuum_eV": {"r²SCAN+rVV10": {"highest_filled": -4.3, "lowest_empty": -1.96}, "HSE06-D3(BJ)": {"highest_filled": -4.95, "lowest_empty": -2.04}}, "dipole_e_Å": -0.64}, {"state": "the leaving gas", "is": "a molecule of C₃H₉N", "lengths_Å": {"H123–N148": 1.01}, "bonded_neighbours_Å": {"H123": "N148 1.01", "N148": "H123 1.01, C149 1.45, C147 1.45"}, "bader_charges_e": {"H123": 0.33, "N148": -1.03}, "homo_lumo_gap_eV": {"r²SCAN+rVV10": 5.16, "HSE06-D3(BJ)": 5.61}}, {"state": "the settled product", "bonded_neighbours_Å": {"N122": "H124 1.01, H125 1.01, Al90 1.84", "N133": "H134 1.02, H135 1.02, Al93 1.91, Hf145 2.39", "Hf145": "N184 2.11, N160 2.11, N172 2.11, N119 2.32, N110 2.35, N133 2.39"}, "bader_charges_e": {"N122": -1.5, "N133": -1.54, "Hf145": 2.54}, "gap_eV": {"r²SCAN+rVV10": 1.85, "HSE06-D3(BJ)": 2.33}, "dipole_e_Å": -1.12}], "vibrations_at_its_top": {"method": "r²SCAN+rVV10, harmonic, with imaginary wavenumbers written as negative", "moving_atoms": "C12H35HfN5", "zero_point_energy_less_the_reactants_eV": -0.01, "wavenumbers_per_cm": [3334, 3167, 3120, 3114, 3114, 3102, 3101, 3093, 3090, 3088, 3082, 3080, 3055, 3054, 3037, 3034, 3031, 3028, 3028, 3027, 3022, 3016, 3011, 3008, 2995, 2985, 2977, 2973, 2963, 2955, 2948, 2946, 2930, 2900, 1698, 1624, 1575, 1514, 1512, 1509, 1504, 1503, 1502, 1494, 1493, 1486, 1483, 1482, 1481, 1479, 1477, 1473, 1471, 1466, 1459, 1449, 1448, 1446, 1442, 1440, 1435, 1396, 1389, 1384, 1380, 1378, 1373, 1367, 1355, 1339, 1332, 1330, 1327, 1237, 1233, 1227, 1210, 1172, 1166, 1156, 1152, 1139, 1127, 1126, 1118, 1106, 1098, 1096, 1092, 1077, 1070, 1063, 1063, 1062, 1035, 1004, 986, 981, 970, 894, 885, 883, 850, 805, 797, 795, 783, 661, 578, 570, 563, 552, 532, 470, 444, 427, 403, 357, 346, 329, 326, 306, 304, 298, 293, 282, 271, 264, 258, 256, 245, 231, 218, 208, 204, 201, 181, 177, 172, 163, 153, 148, 143, 139, 130, 118, 112, 97, 95, 83, 75, 65, 57, 50, 47, 30, 24, -16, -982]}, "positions_Å": {"the saddle": "Al90 4.48 1.57 15.05; Al93 7.16 0.00 15.12; N122 4.51 1.40 16.95; H123 4.88 1.82 18.15; H124 3.61 0.94 17.15; H125 5.21 0.65 17.02; N133 7.21 -0.02 17.06; H134 7.28 -1.04 17.24; H135 8.14 0.32 17.31; Hf145 6.81 0.39 19.90; C146 3.86 3.81 20.20; C147 5.20 3.11 20.04; N148 5.16 1.77 19.41; C149 4.02 0.98 19.91; H150 3.33 3.91 19.25; H151 3.21 3.29 20.91; H152 4.03 4.81 20.59; H153 5.66 3.03 21.04; H154 5.86 3.73 19.43; H155 4.15 -0.07 19.61; H156 3.93 1.02 20.99; H157 3.07 1.29 19.46; C158 6.36 -1.01 23.75; C159 5.65 -0.12 22.74; N160 6.54 0.68 21.92; C161 7.21 1.67 22.73; H162 6.90 -0.42 24.49; H163 7.07 -1.67 23.25; H164 5.64 -1.63 24.30; H165 5.04 -0.75 22.08; H166 4.94 0.54 23.28; H167 6.50 2.20 23.39; H168 7.70 2.43 22.12; H169 7.99 1.24 23.38; C170 5.29 -3.47 21.23; C171 5.36 -2.57 19.99; N172 6.45 -1.61 19.97; C173 7.75 -2.23 20.16; H174 5.27 -2.89 22.16; H175 6.13 -4.16 21.28; H176 4.38 -4.07 21.18; H177 5.42 -3.24 19.12; H178 4.42 -2.04 19.88; H179 8.55 -1.48 20.11; H180 7.97 -2.98 19.39; H181 7.85 -2.70 21.15; C182 10.42 0.29 21.49; C183 10.04 0.49 20.02; N184 8.73 1.10 19.83; C185 8.82 2.54 19.92; H186 11.42 -0.13 21.58; H187 9.71 -0.38 21.98; H188 10.41 1.24 22.03; H189 10.09 -0.48 19.50; H190 10.80 1.11 19.52; H191 9.46 2.95 19.13; H192 9.24 2.88 20.88; H193 7.84 3.02 19.80", "the surface after the step": "Al90 4.48 1.55 15.09; Al93 7.15 0.00 15.10; N122 4.45 1.61 16.91; H124 3.65 1.09 17.26; H125 5.26 1.30 17.43; N133 7.39 -0.13 17.08; H134 7.47 -1.19 17.07; H135 8.36 0.22 17.12; Hf145 7.09 -0.01 19.30; C158 3.79 0.21 21.29; C159 4.33 0.50 19.89; N160 5.60 1.22 19.87; C161 5.44 2.62 20.20; H162 3.56 1.14 21.83; H163 4.52 -0.35 21.88; H164 2.87 -0.37 21.23; H165 4.45 -0.45 19.35; H166 3.59 1.07 19.32; H167 4.70 3.08 19.53; H168 6.38 3.17 20.09; H169 5.10 2.76 21.23; C170 5.73 -3.23 21.78; C171 5.65 -2.74 20.34; N172 6.77 -1.90 19.94; C173 8.02 -2.65 19.95; H174 5.82 -2.39 22.47; H175 6.58 -3.90 21.93; H176 4.83 -3.79 22.04; H177 5.60 -3.61 19.67; H178 4.72 -2.19 20.20; H179 8.80 -2.11 19.39; H180 7.91 -3.62 19.45; H181 8.41 -2.82 20.96; C182 10.34 0.49 22.00; C183 10.07 0.12 20.55; N184 8.84 0.68 20.01; C185 8.92 2.14 19.94; H186 11.25 -0.01 22.36; H187 9.51 0.19 22.64; H188 10.49 1.57 22.12; H189 10.04 -0.97 20.47; H190 10.92 0.45 19.92; H191 9.87 2.45 19.50; H192 8.80 2.62 20.92; H193 8.14 2.54 19.28"}, "notes_on_the_results": {"doubts": ["In the saddle the molecule comes within 2.4 Å of its periodic image, so the values are those of a crowded layer."]}}], "rates": {"about": "Rates are by transition-state theory, from each named method's energies on r²SCAN+rVV10's structures, with a value for each temperature. The spread is the range of the methods' logarithms. rev-vdW-DF2 and optB88-vdW are close kin, so their agreement shows little. Gases are ideal, with their translation, rigid rotation, symmetry number and spin. Calculated vibrations are r²SCAN+rVV10's harmonic ones, of the whole molecule and of the surface's light atoms that it engages. A small imaginary one counts as real, and any under 50 cm⁻¹ is raised to that. Every site is taken to cover 0.2 nm², to match the calculated one, to ignore its neighbours and to trap each molecule that strikes it while it's empty. Desorption follows from that by detailed balance. “At once” marks a constant over kT/h, about 10¹³ s⁻¹, where this theory fails and no spread is given. A reaction's rate is how fast an unreacted site is converted for good, if that were its only reaction. A product can fall back until its by-product leaves, or until a further step uses it up, which is assumed to take a second. Only the time that a site spends unreacted is counted, so a rate can exceed that step's. The rate includes the wait for a molecule, so it can't exceed the collisions, and methods that all reach that limit may still differ on the barrier. Tunnelling, other conformers and a weakly bound molecule's free gliding are left out, so the spread isn't the whole error. These are single steps on an ideal face, and not rates of growth.", "celsius": [150, 250, 350, 450], "gas_pressure_Pa": 10, "log10_collisions_with_a_site_per_second": [4.1, 4.1, 4.0, 4.0], "the_whole_molecule": {"vibrations": "calculated", "entropy_of_adsorption_J_per_mol_K_at_250_C_and_1_bar": -230, "desorption": {"log10_prefactor_per_second_at_250_C": 19.9, "arrhenius_activation_energy_eV_at_250_C": {"r²SCAN+rVV10": 0.89, "rev-vdW-DF2": 0.78, "optB88-vdW": 1.2, "HSE06-D3(BJ)": 0.93, "ωB97M-V": 1.03}, "log10_rate_constant_per_second": {"r²SCAN+rVV10": [9.3, 11.3, 12.7, "at once"], "rev-vdW-DF2": [10.6, 12.4, "at once", "at once"], "optB88-vdW": [5.5, 8.3, 10.1, 11.4], "HSE06-D3(BJ)": [8.7, 10.9, 12.3, "at once"], "ωB97M-V": [7.6, 10.0, 11.5, 12.6], "spread": [5.1, 4.1, null, null]}}, "log10_share_of_sites_taken_if_it_did_not_react": {"r²SCAN+rVV10": [-5.2, -7.2, -8.6, -9.6], "rev-vdW-DF2": [-6.5, -8.3, -9.5, -10.4], "optB88-vdW": [-1.4, -4.2, -6.1, -7.4], "HSE06-D3(BJ)": [-4.6, -6.8, -8.3, -9.3], "ωB97M-V": [-3.5, -5.9, -7.5, -8.7], "spread": [5.1, 4.1, 3.4, 3.0]}}, "reactions": [{"equation": "N–H* + Hf(NEtMe)₄ → N–Hf(NEtMe)₃* + HNEtMe", "vibrations": "calculated", "over_its_transition_state_from_the_bound_molecule": {"log10_prefactor_per_second_at_250_C": 11.2, "arrhenius_activation_energy_eV_at_250_C": {"r²SCAN+rVV10": 0.91, "rev-vdW-DF2": 1.01, "optB88-vdW": 1.02, "HSE06-D3(BJ)": 0.99, "ωB97M-V": 0.97}, "log10_rate_constant_per_second": {"r²SCAN+rVV10": [0.4, 2.4, 3.8, 4.9], "rev-vdW-DF2": [-0.9, 1.4, 3.0, 4.1], "optB88-vdW": [-0.9, 1.4, 2.9, 4.1], "HSE06-D3(BJ)": [-0.7, 1.6, 3.1, 4.3], "ωB97M-V": [-0.4, 1.8, 3.3, 4.4], "spread": [1.3, 1.0, 0.9, 0.8]}}, "log10_reverse_rate_constant_per_second": {"r²SCAN+rVV10": [12.9, 13.0, 13.1, 13.1], "rev-vdW-DF2": ["at once", "at once", 13.1, 13.2], "optB88-vdW": [12.8, 12.9, 13.0, 13.1], "HSE06-D3(BJ)": [12.7, 12.8, 12.9, 13.0], "ωB97M-V": [11.6, 11.9, 12.2, 12.4], "spread": [null, null, 0.9, 0.8]}, "desorption_of_its_by_product": "at once", "log10_chance_that_a_colliding_molecule_reacts_before_it_leaves": {"r²SCAN+rVV10": [-8.9, -8.9, -8.8, -8.8], "rev-vdW-DF2": [-11.5, -11.0, -10.6, -10.3], "optB88-vdW": [-6.5, -6.9, -7.2, -7.3], "HSE06-D3(BJ)": [-9.4, -9.3, -9.1, -9.0], "ωB97M-V": [-8.0, -8.1, -8.2, -8.2], "spread": [5.0, 4.1, 3.4, 3.0]}, "log10_rate_per_site_per_second": {"r²SCAN+rVV10": [-4.8, -4.8, -4.8, -4.8], "rev-vdW-DF2": [-7.4, -6.9, -6.6, -6.3], "optB88-vdW": [-2.4, -2.8, -3.2, -3.4], "HSE06-D3(BJ)": [-5.3, -5.2, -5.1, -5.1], "ωB97M-V": [-3.9, -4.1, -4.2, -4.3], "spread": [5.0, 4.1, 3.4, 2.9]}}]}, "notes_on_the_results": {"doubts": ["The slab is undoped, so the field of the crystal's spontaneous polarisation isn't screened by carriers. Its lowest empty level lies at its back, which narrows its gap and can take an adsorbate's electron.", "The bound molecule comes within 2.7 Å of its periodic image, so its energy includes that contact."]}, "run_times": ["placing of the adsorbate's starts, by geometry alone: 16 s on 4 vCPUs (Intel Xeon).", "relaxations with a learned potential, and not DFT, 2 runs (193 atoms): 2 to 73 s each on one shared H100.", "anneals by molecular dynamics, and relaxations with a learned potential, and not DFT, 2 runs (180 to 193 atoms): 46 to 64 s each on one shared H100.", "search for poses with the learned potential PET-MAD-S 1.6.0 and D3 (193 atoms): 2,426 s on 16 vCPUs (Intel Xeon).", "r²SCAN+rVV10 relaxation, with the learned potential PET-MAD choosing the steps, 13 runs (144 to 193 atoms): 29 to 206 s each on 16 vCPUs (AMD EPYC, Intel Xeon).", "r²SCAN+rVV10 single point, with a search for lower electronic states, 11 runs (144 to 193 atoms): 37 to 223 s each on 16 vCPUs (AMD EPYC, Intel Xeon).", "r²SCAN+rVV10 relaxation of a molecule in the DFT code, with the learned potential PET-MAD choosing the steps (49 atoms): 45 s on 16 vCPUs (AMD EPYC).", "r²SCAN+rVV10 single point of a molecule in the DFT code, with a search for lower electronic states (49 atoms): 56 s on 16 vCPUs (AMD EPYC).", "search for the step's paths with the learned potential PET-MAD and D3(BJ) (193 atoms): 8,537 s on 32 vCPUs (AMD EPYC).", "first guesses at the step's saddles with the learned potential PET-MAD and D3(BJ) (193 atoms): 963 s on 16 vCPUs (AMD EPYC).", "searches for saddles and their ends with a learned potential, and not DFT, 3 runs (193 atoms): 39 to 405 s each on one shared H100.", "turning groups about their bonds, with no energies: 5 s on 4 vCPUs (AMD EPYC).", "checks of the proposed structures with the learned potential PET-MAD and D3(BJ) (193 atoms): 586 s on 8 vCPUs (AMD EPYC).", "r²SCAN+rVV10 search for saddles and their ends in the DFT code, with the learned potential PET-MAD choosing the steps (193 atoms): 1,230 s on 32 vCPUs (Intel Xeon).", "r²SCAN+rVV10 relaxation of a molecule in the DFT code, with the learned potential PET-MAD choosing the steps (13 atoms): 48 s on 8 vCPUs (Intel Xeon).", "r²SCAN+rVV10 single point of a molecule in the DFT code, with a search for lower electronic states (13 atoms): 49 s on 8 vCPUs (Intel Xeon).", "rev-vdW-DF2 single point, with a search for lower electronic states, 3 runs (144 to 193 atoms): 32 to 118 s each on 16 vCPUs (AMD EPYC, Intel Xeon).", "optB88-vdW single point, with a search for lower electronic states, 3 runs (144 to 193 atoms): 30 to 44 s each on 16 vCPUs (AMD EPYC).", "HSE06-D3(BJ) single point, with a search for lower electronic states, 2 runs (180 to 193 atoms): 384 to 495 s each on 16 vCPUs (Intel Xeon).", "ωB97M-V single point, with a search for lower electronic states, 2 runs (180 to 193 atoms): 653 to 1,302 s each on 16 vCPUs (Intel Xeon).", "rev-vdW-DF2 single point of a molecule in the DFT code, with a search for lower electronic states (49 atoms): 45 s on 16 vCPUs (AMD EPYC).", "optB88-vdW single point of a molecule in the DFT code, with a search for lower electronic states (49 atoms): 45 s on 16 vCPUs (AMD EPYC).", "HSE06-D3(BJ) single point of a molecule in the DFT code, with a search for lower electronic states (49 atoms): 106 s on 16 vCPUs (AMD EPYC).", "ωB97M-V single point of a molecule in the DFT code, with a search for lower electronic states (49 atoms): 262 s on 16 vCPUs (AMD EPYC).", "rev-vdW-DF2 single point of a molecule in the DFT code, with a search for lower electronic states (13 atoms): 39 s on 8 vCPUs (Intel Xeon).", "optB88-vdW single point of a molecule in the DFT code, with a search for lower electronic states (13 atoms): 45 s on 8 vCPUs (Intel Xeon).", "HSE06-D3(BJ) single point of a molecule in the DFT code, with a search for lower electronic states (13 atoms): 53 s on 8 vCPUs (Intel Xeon).", "ωB97M-V single point of a molecule in the DFT code, with a search for lower electronic states (13 atoms): 134 s on 8 vCPUs (Intel Xeon).", "HSE06-D3(BJ) single point, with a search for lower electronic states (144 atoms): 22 s on one H200.", "ωB97M-V single point, with a search for lower electronic states (144 atoms): 22 s on one H200.", "rev-vdW-DF2 single points on 4 structures in the DFT code, with a search for lower electronic states (193 atoms): 556 s on 16 vCPUs (Intel Xeon).", "optB88-vdW single points on 4 structures in the DFT code, with a search for lower electronic states (193 atoms): 176 s on 16 vCPUs (AMD EPYC).", "HSE06-D3(BJ) single points on 4 structures in the DFT code, with a search for lower electronic states (193 atoms): 1,574 s on 16 vCPUs (Intel Xeon).", "ωB97M-V single points on 4 structures in the DFT code, with a search for lower electronic states (193 atoms): 3,762 s on 16 vCPUs (Intel Xeon).", "r²SCAN+rVV10 force constants by finite differences in the DFT code, 31 runs (49 to 193 atoms): 193 to 1,518 s each on 16 vCPUs (AMD EPYC, Intel Xeon).", "r²SCAN+rVV10 force constants by finite differences in the DFT code (13 atoms): 509 s on 8 vCPUs (Intel Xeon)."]}